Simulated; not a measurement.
{"formula": "ScZr5Ni6", "space_group": "Immm", "property": "magnetic ground state among collinear orders", "method": {"name": "r²SCAN", "program": "dft", "known_error": "On metals with no moment on V to Ni or in an f shell in our tests, it told rightly whether a magnet has a net moment or is an antiferromagnet in 4 of 7, gave moments to 7 of 18 that have no magnetic order, and made weak magnets' moments several times too large. Its competing phases and elements may have used any of our builds. Put on one zero, their energies agreed within 0.13 meV per atom in nine of ten, but about one magnetic run in fifty ended in another state."}, "notes": ["The moments are spins alone, and a site's is that within a sphere whose radius is about 0.4 of its atom's shortest bond.", "A label such as Zr1 counts that element's sites, in the structure's order.", "r²SCAN can give a metal moments that are too large, or that the real one lacks, and can choose the wrong order."], "caution": "Some of these results are doubtful; see the notes after them.", "values": {"magnetic_order": "antiferromagnetic", "kind_of_order_is_decided_in_this_method": true, "net_moment_μB_per_formula_unit": 0.0, "site_moments_μB": {"Zr1": [0.46, -0.46], "Zr2": [0.16, -0.16], "Ni1": [0.04, -0.04], "Ni2": [0.04, -0.04, 0.0]}, "list_of_orders": [{"order": "the ground state's order (spins opposed in none of the Zr1–Zr1 pairs at 4.46 Å, half of the Zr2–Zr2 pairs at 4.74 Å and all of the Zr1–Zr1 pairs at 6.60 Å)", "energy_meV_per_magnetic_atom": -12.9}, {"order": "another order (0.4 μB on only 1/3 of the Zr)", "energy_meV_per_magnetic_atom": -6.5}, {"order": "parallel spins", "energy_meV_per_magnetic_atom": 0}]}, "structure": {"cell": {"a": 4.458, "b": 6.571, "c": 13.249}, "sites": [["Sc", "2a", 0, 0, 0], ["Zr", "2d", 0.5, 0, 0.5], ["Zr", "4i", 0, 0, 0.347], ["Zr", "4j", 0.5, 0, 0.1722], ["Ni", "4h", 0, 0.2863, 0.5], ["Ni", "8l", 0, 0.2274, 0.1764]], "relaxed_in": "r²SCAN", "starting_structure": "a calculated one from the Alexandria database"}, "ground_state": {"method": "r²SCAN", "program": "dft", "energy_above_hull_meV_per_atom": 112}, "notes_on_the_results": {"notes": ["By their coarse meshes of k-points, the list's energies can be several meV off.", "Spins are parallel out to 4.46 Å, and opposed in all of the Zr1–Zr1 pairs at 6.57 Å and in half at 7.72 Å. That leaves out the Zr atoms with smaller moments. The spins form alternating (011) layers, 5.9 Å apart.", "This is the lowest state found from 13 collinear starts. The list's distances and energies, per magnetic atom, are from rougher runs with fewer k-points, on the structure relaxed from parallel spins. With the two compared states relaxed and with the full k-points, this state lies 13.2 meV per magnetic atom below parallel spins. The list leaves out further states, from +1.5 up. The atoms that count as magnetic here are 1/5 of the Zr."]}}